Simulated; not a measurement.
{"formula": "Sc3Zn9Ga2", "space_group": "Immm", "property": "optical response and colour of a metal", "method": {"name": "r²SCAN", "program": "dft", "known_error": "In our tests on 21 metals, its reflectance near 633 nm missed the measured one by 4 percentage points in the median, but by 19 to 28 in copper, TiN and AuAl₂, and in an earlier test by 38 in VN."}, "notes": ["The spectrum is that of independent particles, without local fields or spin–orbit coupling. The free electrons' damping isn't calculated, but taken as 0.1 eV. The transitions between bands are smeared by 0.1 eV, and their lifetimes, which would smooth peaks and dips, are left out.", "A reflectance is a flat surface's at normal incidence, and the colour is that of its mirror reflection in daylight. They and ε are means over polarisations. The film is free-standing and has that mean ε, and the sunlight is AM1.5G. The sphere is far smaller than the wavelength, and a value for a range is a mean over photon energy. The dip is the lowest clear local minimum from 390 to 750 nm, and its place is only rough.", "The lowest plasmon is taken as the first energy at which ε₁ rises through zero with an ε₂ under 2, or under 5 if that zero is sharp. The strongest peak of energy loss can lie far higher. Over 8 eV ε₁ often grazes zero, so the plasmon can be many eV wide, and another zero could have counted. Its energy hasn't been tested against measurement."], "structure": {"cell": {"a": 4.087, "b": 9.334, "c": 11.888}, "sites": [["Sc", "2a", 0, 0, 0], ["Sc", "4i", 0, 0, 0.2976], ["Zn", "2d", 0.5, 0, 0.5], ["Zn", "8l", 0, 0.2788, 0.1443], ["Zn", "8l", 0, 0.3709, 0.3447], ["Ga", "4h", 0, 0.1882, 0.5]], "relaxed_in": "r²SCAN", "starting_structure": "a calculated one from the Alexandria database"}, "values": {"unscreened_plasma_energy_of_free_electrons_eV": 4.31, "least_unscreened_plasma_energy_over_polarisations_eV": 3.87, "polarisation_of_plasmon_and_onset": "along a", "lowest_plasmon_eV": 13.62, "interband_onset_eV": null, "reflectance_percent": {"450 nm": 49, "550 nm": 54, "633 nm": 56, "650 nm": 57}, "permittivity_at_633_nm": {"ε1": -2.8, "ε2": 19}, "dip_in_reflectance": {"wavelength_nm": 450, "reflectance_percent": 49}, "interband_ε2": {"0.5 eV": 87, "0.75 eV": 60, "1 eV": 39, "1.25 eV": 26, "1.5 eV": 23, "2 eV": 18, "3 eV": 18, "5 eV": 9.2}, "plasmonic_quality_−ε1/ε2_at_633_nm": 0.15, "colour_CIELAB": {"L*": 78, "a*": 0, "b*": 4, "C*": 4}, "sunlight_absorbed_by_an_opaque_piece_percent": 39, "daylight_through_a_10_nm_film_percent": 24, "width_of_hyperbolic_range_eV": 0.0, "absorption_of_a_small_sphere_in_water_um2_per_um3": {"400 to 700 nm": 14, "700 to 1350 nm": 5.2}, "mean_interband_ε2_from_800_to_2500_nm": 44}, "ground_state": {"method": "r²SCAN", "program": "dft", "energy_above_hull_meV_per_atom": 57, "magnetic_order": "none"}, "notes_on_the_results": {"notes": ["The free electrons' plasma energy is 4.31 eV (4.8 along a, 4.2 along b and 3.9 along c). The plasmon is given for light polarised along a, where the crystal conducts best. That polarisation's ε₁ first rises through zero at 2.03 eV, but with an ε₂ of 17 that is too damped to count as a plasmon. The lowest zero that is sharp, or has little loss, is the plasmon at 13.62 eV.", "For light polarised along a, the ε₂ of the transitions between bands is already over 1 at 0.3 eV, the lowest energy that is looked at, so no onset is given. A clear window, in which it stays under 1 just above the plasmon, is looked for only where the plasmon lies under 5 eV.", "At 633 nm, depending on the polarisation, it reflects 53% along a, 59% along b and 56% along c, a contrast of 6 points.", "The absorption of a small sphere of it in water has no strong, clear peak between 0.5 and 5 eV, but rises to 52 μm² per μm³ by 5 eV. The sphere's plasmon needs ε₁ near −3.5 and a small ε₂.", "From 2.03 eV to 3.03 eV, ε₁ is negative for one polarisation and positive for another, and that is the widest of several such stretches. But to count as hyperbolic it has to be larger in size than ε₂ in both, and no such range is 0.05 eV wide. Within that stretch it comes nearest at 2.72 eV, where ε is 1.6 + 18i along a, −2.4 + 14i along b and 2.8 + 15i along c."]}, "run_times": {"this_property": ["r²SCAN single point with independent-particle optics (14 atoms, 288 k-points, 144-point k-mesh for the optics, 169 bands, k·p interpolation between the k-points): 3.0 min on 4 vCPUs (Intel Xeon)."]}}